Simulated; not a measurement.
{"formula": "InTiPSe5", "space_group": "C2/m", "property": "band gap", "method": {"name": "HSE06, without phonons or spin–orbit coupling, but for the values that name the coupling", "program": "dft", "known_error": "In our tests on 27 semiconductors to which it gave under 1 eV, HSE06 missed the measured gap by 0.2 eV on average."}, "notes": ["HSE06's band edges were sought on its k-mesh, at points where the ground state's bands lie at or near their edges, and where its own levels pointed to a narrower gap. So a place that symmetry doesn't fix is usually taken from those bands, and is only rough.", "Coordinates of k are in the reciprocal axes of the conventional cell."], "caution": "The crystal's structure or ground state is in some doubt; see the notes after the results.", "structure": {"cell": {"a": 18.548, "b": 7.235, "c": 6.534, "beta": 100.62}, "sites": [["In", "4i", 0.2023, 0, 0.2139], ["Ti", "4g", 0, 0.228, 0], ["P", "4i", 0.3615, 0, 0.7632], ["Se", "4i", 0.0681, 0, 0.8356], ["Se", "4i", 0.2446, 0, 0.7063], ["Se", "4i", 0.4128, 0, 0.1032], ["Se", "8j", 0.0859, 0.2556, 0.3557]], "relaxed_in": "r²SCAN+rVV10", "starting_structure": "a calculated one from the Open Quantum Materials Database"}, "values": {"band_gap_eV": 0.74, "gap_type": "indirect", "valence_top_at": "near k = (0, 0.32, 0.5)", "conduction_bottom_at": "near k = (0.56, 0, −0.03)", "least_direct_gap_eV": 0.9, "least_direct_gap_at": "zone-boundary point k = (0, 0, 0.5)", "band_gap_with_spin_orbit_eV": 0.73}, "ground_state": {"method": "r²SCAN+rVV10", "program": "dft", "energy_above_hull_meV_per_atom": 135, "band_gap_eV": 0.32, "magnetic_order": "none"}, "notes_on_the_results": {"notes": ["The gap with spin–orbit coupling is HSE06's, less the 0.01 eV that the coupling takes from the gap in r²SCAN on this structure.", "The remaining notes are on the crystal's structure and ground state.", "The crystal's strongest bonds, judged by their lengths, formed layers before its relaxation, and now form a three-dimensional network."]}, "run_times": {"this_property": ["HSE06 single point with band energies (16 atoms, 48 k-points, bands at 5 k-points): 83 s on 32 vCPUs (Intel Xeon).", "HSE06 single point (16 atoms, 48 k-points): 27 s on 32 vCPUs (AMD EPYC).", "r²SCAN single point (16 atoms, 24 k-points): 8 s on 4 vCPUs (Intel Xeon).", "r²SCAN single point (16 atoms, 96 k-points): 11 s on 16 vCPUs (AMD EPYC).", "r²SCAN single point with band energies, 2 runs (16 atoms, 60 k-points): 13 s (bands at 29 k-points) and 16 s (bands at 102 k-points) on 16 vCPUs (AMD EPYC).", "r²SCAN+SOC single point with band energies (16 atoms, 48 k-points, with a search for the band edges over many further k-points): 42 s on 16 vCPUs (AMD EPYC).", "Together these used 81 vCPU-minutes.", "Of these, the runs added for a study of the band edges with spin–orbit coupling (methods run: r²SCAN, r²SCAN+SOC) used 22 vCPU-minutes.", "A calculation may also rest on runs that weren't added for it."]}}